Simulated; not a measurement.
{"formula": "Cu2O(SeO3)", "space_group": "P2_13", "property": "a calculation that gave no result", "of": {"calculation": "magnetocrystalline anisotropy", "settings": {"functional": "r2SCAN", "self-consistent": false}}, "method": {"name": "magnetocrystalline anisotropy, for the crystal as relaxed in r²SCAN+U (U = 3 eV on Cu)", "program": "dft"}, "notes": ["The remaining notes are on the crystal's structure and ground state.", "In our tests on ten oxides and oxychlorides of divalent Cu, the gap in r²SCAN with a U missed measured ones by 0.4 eV on average, and was from 1.0 too narrow to 0.4 too wide.", "r²SCAN+U can choose the wrong magnetic order, or give one to a crystal that really has none."], "structure": {"cell": {"a": 8.938}, "sites": [["Cu", "4a", 0.3637, 0.3637, 0.3637], ["Cu", "12b", 0.1161, 0.3774, 0.1277], ["Se", "4a", 0.0385, 0.0385, 0.0385], ["Se", "4a", 0.7912, 0.7912, 0.7912], ["O", "4a", 0.2392, 0.2392, 0.2392], ["O", "4a", 0.4872, 0.4872, 0.4872], ["O", "12b", 0.0188, 0.2824, 0.7321], ["O", "12b", 0.0209, 0.7184, 0.4375]], "relaxed_in": "r²SCAN+U (U = 3 eV on Cu)", "starting_structure": "a calculated one from the Materials Project"}, "ground_state": {"method": "r²SCAN+U", "program": "dft", "energy_above_hull_meV_per_atom": 2, "magnetic_order": "ferrimagnetic"}, "notes_on_the_results": {"notes": ["The anisotropy is not settled, since the spins' response to spin–orbit coupling comes out unstable. An unstable response may be the method's fault, or the calculated collinear order may be no minimum."]}, "run_times": {"this_calculation": ["r²SCAN single point with force-theorem magnetic anisotropy, stopped by an error, 3 runs (56 atoms, 3×3×3 k-mesh, spin-polarised): 2.5 to 7.0 min each on 16 vCPUs (AMD EPYC), summing to 14 min."]}}